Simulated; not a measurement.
{"material": "amorphous Ge₂₆Te₄₉S₂₅", "nominal_atomic_percent": {"Ge": 26.0, "S": 25.0, "Te": 49.0}, "how_its_cells_were_made": "A learned potential (a NEP) cooled 6 melts of about 100 atoms (starting temperature 1200 K) at 0.7 K/ps, under 0.3 GPa, and another, PET-MAD, annealed them. VASP, in r²SCAN+rVV10 without spin, then relaxed each glass's atoms and volume at 0 K. The melts were cooled under a load, which was chosen to bring six trial glasses near their measured densities. So fast a quench leaves more disorder than a real glass has, and the composition may really crystallise or unmix.", "cell": "Number 2 of 6. One cell's values scatter about the glass's.", "atoms_in_the_cell": {"Ge": 26, "S": 25, "Te": 49}, "structure": {"method": "A learned potential's quench, last relaxed in r²SCAN+rVV10 by our DFT code.", "cubic_cell_side_angstrom": 14.743, "positions_angstrom": {"Ge": [[3.45, 3.63, 4.14], [13.47, 10.41, 6.41], [14.15, 3.71, 4.63], [12.05, 6.14, 14.73], [8.19, 14.57, 6.64], [4.91, 5.42, 6.92], [10.68, 4.37, 4.1], [9.89, 6.76, 1.1], [2.23, 13.37, 1.73], [12.02, 9.57, 0.46], [11.66, 11.28, 3.3], [11.37, 2.99, 13.07], [7.9, 7.36, 6.41], [6.66, 6.04, 9.96], [10.52, 13.4, 9.38], [4.26, 8.09, 2.55], [11.18, 8.06, 7.46], [12.67, 3.19, 1.53], [7.43, 0.78, 11.42], [8.0, 3.88, 12.67], [7.66, 7.84, 12.74], [1.59, 7.16, 5.98], [6.45, 12.46, 9.0], [8.76, 9.27, 9.5], [5.4, 11.35, 2.75], [2.23, 10.94, 4.22]], "S": [[4.17, 12.02, 4.52], [3.94, 7.29, 6.22], [6.05, 9.24, 3.19], [12.88, 12.06, 5.03], [12.63, 8.44, 5.78], [7.66, 12.42, 7.08], [13.08, 7.99, 14.02], [5.8, 6.78, 11.84], [12.76, 1.9, 14.45], [9.33, 2.4, 13.7], [11.64, 5.17, 12.74], [13.69, 2.05, 3.15], [13.71, 5.12, 1.06], [7.01, 5.19, 6.35], [2.27, 8.83, 3.31], [3.75, 3.62, 6.4], [12.71, 9.44, 2.59], [9.79, 9.82, 7.59], [4.8, 5.12, 9.15], [11.75, 2.22, 11.03], [12.67, 5.34, 4.47], [7.02, 7.92, 8.72], [9.94, 6.27, 7.13], [0.82, 12.16, 2.99], [10.52, 3.49, 1.98]], "Te": [[7.76, 5.82, 14.55], [4.23, 10.3, 11.05], [6.37, 2.36, 1.31], [1.98, 14.37, 8.45], [5.74, 2.63, 12.61], [12.97, 11.73, 14.2], [10.31, 2.64, 6.1], [7.52, 2.37, 3.8], [5.4, 14.64, 9.84], [9.21, 0.93, 8.77], [3.85, 11.61, 0.65], [10.29, 8.18, 11.29], [3.73, 4.95, 0.49], [10.26, 14.72, 5.04], [13.04, 11.04, 8.9], [6.2, 9.64, 14.06], [5.76, 14.49, 0.53], [8.77, 4.54, 10.26], [9.51, 6.7, 3.64], [4.01, 8.06, 14.64], [1.12, 6.82, 12.12], [7.6, 13.6, 13.42], [12.86, 13.84, 7.87], [1.31, 10.67, 6.65], [13.24, 4.89, 8.27], [1.91, 2.18, 12.13], [11.58, 14.59, 11.64], [1.21, 5.45, 8.25], [9.46, 9.3, 0.56], [1.35, 5.28, 3.85], [1.54, 0.29, 5.8], [14.52, 2.64, 6.98], [12.65, 8.07, 9.62], [4.57, 10.81, 8.35], [7.56, 12.81, 2.59], [3.03, 4.8, 12.21], [2.0, 2.76, 1.02], [1.72, 7.83, 9.63], [2.73, 2.16, 9.45], [1.72, 11.2, 11.6], [11.73, 13.16, 1.46], [2.57, 13.78, 12.44], [3.05, 0.91, 2.91], [14.27, 14.42, 10.16], [6.13, 1.25, 5.91], [9.29, 11.33, 4.38], [7.86, 11.25, 10.89], [5.05, 5.58, 3.07], [0.74, 14.21, 14.46]]}}, "density": {"method": "The volume that VASP's r²SCAN+rVV10 gave after the learned potential's quench.", "known_error": "It was about 4% under the measured density in 32 chalcogenide glasses and films.", "g_per_cm3": 4.63}, "thermal_conductivity": {"method": "Calculated by the harmonic theory of Allen and Feldman, in r²SCAN+rVV10 without spin, by our plane-wave PAW DFT code. That relaxed the cell's atoms again at its volume, to 0.003 eV/Å, and found its force constants by perturbation theory, at 300 eV and Γ. They were interpolated to 4×4×4 wavevectors, with the long-ranged forces of the Born charges. A mode's diffusivity sums its couplings to the others by the heat flux, and we gave that sum's delta function a Gaussian's standard deviation of 0.39 meV, which is four spacings of the lower half of the modes. The modes have Bose–Einstein statistics, and the structure is frozen at every temperature. Anharmonicity, the long free paths of sound waves, any electrons' heat and a film's interfaces are left out.", "known_error": "It usually reads low, and it failed its check on changes. For about 35 chalcogenide glasses and films at room temperature, it gave a median of about 0.75 of the measured value, and 0.6 to 1.15 for eight in ten. Most bulk selenides read about 0.7, as did Ge₂Sb₂Te₅, the best-measured film, while one laboratory's films and two Te-rich glasses mostly read high. It followed the changes among bulk Ge–Ga–Se glasses, but among like tellurides it did worse than assuming none. Other temperatures are unchecked, and many such glasses soften or crystallise below 600 K.", "cautions": ["Some of these results are doubtful; see the notes after them."], "at_300_k_w_per_m_k": 0.129, "along_x_y_and_z_at_300_k_w_per_m_k": [0.118, 0.132, 0.138], "by_temperature_w_per_m_k": {"100 K": 0.118, "150 K": 0.124, "200 K": 0.127, "250 K": 0.129, "300 K": 0.129, "400 K": 0.13, "500 K": 0.131, "600 K": 0.131}, "notes_on_the_results": {"cautions": ["In this cell, some interpolated modes away from Γ are imaginary, and are left out."]}}, "dielectric_response": {"method": "Perturbation theory in r²SCAN+rVV10 by our DFT code, on one shifted k-point, with the ions' part from the harmonic modes at Γ. One soft mode can dominate that part in a cell.", "known_error": "These weren't checked against measurements, and defect levels in a quenched cell's gap can inflate them. In 99 chalcogenide cells the electronic constant was a median 6% above that of a method in VASP, and the static one 9%. In this cell, the program warned that the k-points may be too few for this response.", "electronic_dielectric_constant": 11.8, "static_dielectric_constant": 21.2, "mean_born_charges_e": {"Ge": 2.5, "S": -1.96, "Te": -0.32}}, "run_times": ["r²SCAN+rVV10 relaxation, perturbation theory with a field and Allen–Feldman sums in our DFT code (100 atoms): 979 s on 16 vCPUs (AMD EPYC)."]}